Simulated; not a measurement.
{"formula": "CuInS2", "space_group": "I-42d", "property": "each d shell's own U and V, and the gap and moments with them", "method": {"name": "linear response for U and V, starting from the crystal as relaxed in r²SCAN", "program": "dft", "settings": {"element": "Cu"}, "run_in": "PBEsol+U+V", "as_run": ["Linear response in the DFT code, in PBEsol, gives this crystal no U. Cu has a full d shell, with every orbital at least 97% filled, and a full shell barely responds to a shift of its levels, so that a U from it would mean nothing."], "in_general": "U, the repulsion within a d shell, and V, that with the ligands' p shells, come from their occupations' response to shifted levels, self-consistently in PBEsol, on the ground state's structure and magnetic order. A U belongs to its functional and orbitals, here the 2+ ions'. Gaps missed measured ones by 0.7 eV on average. A 3d oxide's valence top can be falsely O p, as in LiCoO₂. The DFT code calculates the states, their responses and each U and V. Our own scripts take means, gaps and orbitals' shares from its outputs, and the middle of any V that it gives only as a range."}, "structure": {"cell": {"a": 5.521, "c": 11.132}, "sites": [["Cu", "4a", 0, 0, 0], ["In", "4b", 0, 0, 0.5], ["S", "8d", 0.2217, 0.25, 0.125]], "relaxed_in": "r²SCAN", "starting_structure": "a measured one from the Crystallography Open Database"}, "values": {"mean_U_by_linear_response_in_eV": null, "mean_V_to_the_ligands_by_linear_response_in_eV": null, "band_gap_by_PBEsol+U+V_in_eV": null, "largest_moment_of_an_atom_by_PBEsol+U+V_in_μB": null, "d_share_of_the_valence-band_top_by_PBEsol+U+V_in_%": null}, "notes_on_the_results": {"notes": ["Linear response in the DFT code, in PBEsol, gives this crystal no U. Cu has a full d shell, with every orbital at least 97% filled, and a full shell barely responds to a shift of its levels, so that a U from it would mean nothing."]}, "run_times": {"this_calculation": ["PBEsol+U+V ground state (8 atoms, 2×2×2 k-mesh): 5 s on 4 vCPUs (AMD EPYC)."]}}